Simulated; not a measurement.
{"material": "amorphous SiO₂/largely crystalline HfO₂ with an oxide layer of 50% Al and 50% Ce, at 10.9×10¹⁴ cations/cm²", "family": "thinner and thicker dipole layers between amorphous silica and largely crystalline hafnia", "design": {"dopant": "Al", "codopant": "Ce", "share": 50, "cations": 12}, "added_cations_1e14_per_cm2": {"Al": 5.44, "Ce": 5.44}, "method": "Learned potentials made this structure. NEP89 quenched the two films, and PET-MAD relaxed them, and then, with every mass set to 25 u, melted the middle of the stack at 5000 K, held it at 3200 K for 4.5 ps, cooled it to 1400 K in 9 ps and then to 100 K, and relaxed it. r²SCAN at 500 eV (PAW, Γ point, dipole correction) then relaxed it for up to 12 steps, towards 0.12 eV/Å. Atoms tagged 0 stayed where the potentials put them, and those tagged 2 moved as one body. The undoped stacks' and crystalline oxides' values were calculated beforehand in the DFT code, with the same PAW files. A threshold shift is the vacuum step of a blank, which is the same stack with a layer of HfO₂, less this stack's. The blank's layer has as many cations as this one. What HSE06 adds to the blank is taken from a blank with eight. No cell was tested for whether bonds still join the silica to the hafnia.", "check_against_measurements": "At this dose the method failed its check. With La, Al and Y, mean shifts from the blank were 0.37 V off, where predicting no shift gives 0.29, though the three came out in the measured order. From the stack with no layer, which wasn't the check's zero, they were 0.20 V off. The measured values were interpolated or scaled from other doses, and the other elements and quantities are unchecked at this one. Measured with Al alone, in other stacks: +40 mV for each 10¹⁴/cm² (Suarez-Segovia et al., IEEE Electron Device Letters), and +0.12 V for 0.56 nm of its oxide (Zheng et al., IEEE Transactions on Electron Devices, 2022). No measured shift was compared for Ce.", "limits": "There is no silicon channel, gate metal or fixed charge, and the layer was put at the interface by hand. The potentials have no explicit long-range electrostatics. PET-MAD's energies favour large dipoles more than r²SCAN's do, so it probably exaggerates differences between layers. The slab's free faces can set its gap. The melt's height is fixed by an assumed volume for each oxide, which the added thickness mostly repeats.", "note": "This is one small glass. Its step scatters from glass to glass by 0.6 to 1.2 V, depending on the layer, so only the mean of many is a prediction. A state's shares are as the DFT code divides it among the atoms, and another division would give other shares.", "zero_of_the_shifts": "The blank only adds HfO₂ to HfO₂, which should shift nothing, yet its vacuum step lies 0.41 ± 0.05 V from that of the stack with no layer, for an unknown cause. So the zero of these shifts is unsure by about that much, and those from the blank were mostly more negative than the measured ones.", "threshold_shift_of_all_cells_V": {"mean": -0.475, "standard_error": 0.065, "cells": 122, "mean_from_the_stack_with_no_layer": -0.058}, "left_out_of_the_mean_because": "the gap was under 0.2 eV", "r2SCAN": {"vacuum_step_hafnia_less_silica_eV": 0.834, "slab_gap_eV": 0.09, "highest_filled_state_shares": {"Si": 0.0, "O": 0.95, "Hf": 0.05, "Ce": 0.0, "Al": 0.0}, "lowest_empty_state_shares": {"Si": 0.0, "O": 0.03, "Hf": 0.0, "Ce": 0.97, "Al": 0.0}, "threshold_shift_V": -1.573, "largest_force_left_eV_per_angstrom": 0.097, "dopants": {"Al": {"effective_coordination_number": 4.19, "oxygen_bond_angstrom": 1.802, "share_of_its_oxygens_on_Si": 0.32, "share_of_its_oxygens_on_Hf": 0.45}, "Ce": {"effective_coordination_number": 5.36, "oxygen_bond_angstrom": 2.248, "share_of_its_oxygens_on_Si": 0.34, "share_of_its_oxygens_on_Hf": 0.62}}, "Si_O_Si_bridges": 39, "oxygens_on_one_Si": 18, "O_O_bonds": 0}, "structure_from_the_learned_potentials": {"cell_angstrom": [10.5, 10.5, 31.0], "elements": "Si O O Si Si Si Si O O Si Si O Si O O O O O O Si O O Si O O O O Si O Si O Si O O O O O O Si O O O Si O Si O Si Si O Si O Si Si O O Si O O O O O O O Si O Si O O O O O O O O O O Hf O O O O O O Hf Hf O Hf Hf Hf Hf O Hf O O Hf Hf Hf O O O O O O Hf Hf O O O O O O O Hf O O Hf O O O O O Hf O Hf O O O O O O O Hf O Hf O Hf Hf O O O Hf O Hf Hf Ce O O O Al O O O Al O Al Ce O Ce Al O Ce O Ce Al O O Al O Ce O O O O O O O O", "tags": "111001111100101010001101100110101000101010111000011100101001101101110101111211211211111112111211211121221121112122111221211122121221121121112211111111111111111111111111111111111", "positions_angstrom": [[1.64, 5.725, 15.222], [4.694, 4.763, 10.307], [9.836, 8.155, 14.244], [3.596, 3.694, 6.529], [5.059, 10.08, 8.349], [0.225, 4.558, 13.074], [1.871, 6.88, 17.891], [7.47, 2.008, 13.812], [1.059, 10.475, 14.625], [8.536, 7.967, 15.157], [6.963, 6.134, 8.117], [6.933, 4.547, 8.407], [9.883, 9.542, 10.786], [4.485, 0.013, 5.139], [7.314, 4.397, 16.509], [4.47, 0.942, 7.653], [8.901, 7.26, 16.571], [0.477, 1.61, 7.796], [4.698, 9.013, 7.201], [1.615, 8.083, 6.988], [7.778, 9.331, 15.593], [10.348, 5.876, 9.237], [4.222, 6.594, 6.482], [9.236, 4.922, 13.631], [7.677, 3.384, 10.904], [10.227, 4.294, 7.138], [6.672, 10.283, 8.516], [5.039, 7.98, 12.571], [2.873, 1.64, 13.012], [5.058, 1.201, 6.136], [7.612, 6.857, 14.337], [3.952, 9.093, 5.738], [10.05, 0.155, 9.629], [4.401, 7.62, 5.201], [2.312, 8.982, 5.779], [0.42, 6.954, 6.916], [0.294, 4.537, 11.455], [8.428, 6.353, 7.414], [4.415, 3.318, 9.552], [5.656, 6.439, 7.224], [0.603, 8.486, 10.52], [4.059, 3.789, 8.077], [3.724, 2.674, 12.149], [3.391, 2.523, 10.528], [7.196, 3.21, 9.375], [4.502, 2.638, 5.685], [7.608, 0.792, 7.617], [0.862, 3.185, 7.613], [8.03, 2.126, 8.488], [7.565, 7.528, 10.838], [4.555, 4.72, 17.49], [0.917, 4.972, 10.053], [9.959, 5.845, 7.655], [2.048, 3.235, 6.513], [0.435, 3.033, 13.549], [10.395, 0.1, 8.05], [6.888, 6.996, 9.478], [1.39, 3.783, 9.04], [3.802, 5.15, 5.881], [4.168, 9.625, 9.603], [1.916, 8.955, 12.732], [8.996, 0.065, 7.188], [9.95, 10.16, 12.274], [3.605, 5.379, 11.316], [0.916, 9.347, 7.789], [7.941, 5.77, 13.165], [5.757, 2.467, 9.49], [4.26, 9.359, 12.256], [6.688, 1.162, 6.301], [2.266, 5.859, 10.457], [2.917, 7.122, 7.397], [8.312, 6.385, 11.706], [3.569, 9.603, 17.827], [1.373, 2.927, 18.838], [9.859, 1.561, 20.498], [6.811, 0.229, 25.861], [7.975, 2.668, 20.217], [9.384, 3.45, 18.545], [8.741, 6.005, 24.221], [9.163, 7.529, 22.032], [1.603, 0.413, 18.863], [10.005, 3.965, 23.48], [6.76, 1.221, 20.907], [8.057, 9.821, 17.608], [0.263, 4.489, 19.796], [3.328, 7.15, 18.473], [3.147, 10.318, 13.706], [5.104, 6.812, 21.324], [0.146, 2.347, 22.321], [5.338, 5.805, 24.731], [0.543, 6.127, 20.949], [5.708, 2.297, 22.747], [8.507, 8.812, 19.192], [3.651, 9.396, 24.689], [5.741, 10.018, 21.106], [10.415, 5.869, 22.88], [7.677, 7.583, 23.515], [4.749, 8.45, 20.05], [0.51, 9.011, 21.075], [5.371, 7.692, 16.658], [6.723, 4.806, 25.705], [5.119, 10.494, 14.595], [0.443, 7.506, 23.985], [5.571, 9.848, 24.671], [1.86, 10.37, 16.725], [6.541, 8.348, 21.904], [7.485, 2.672, 23.771], [6.174, 6.126, 22.941], [9.38, 5.944, 18.987], [3.352, 7.597, 22.17], [2.063, 2.468, 23.606], [1.731, 0.798, 21.614], [2.815, 0.54, 23.433], [6.136, 7.876, 24.841], [3.981, 5.053, 21.043], [9.848, 7.648, 19.989], [9.362, 3.888, 21.185], [6.456, 0.261, 23.054], [4.697, 4.092, 23.708], [10.111, 10.31, 17.138], [3.584, 6.537, 25.233], [2.999, 4.054, 22.685], [1.582, 7.02, 16.242], [10.325, 1.514, 18.352], [8.619, 9.262, 24.132], [9.963, 0.797, 23.576], [8.234, 1.199, 18.393], [8.975, 2.392, 25.81], [5.02, 7.607, 14.107], [1.911, 5.631, 23.198], [4.531, 1.283, 24.257], [2.624, 1.919, 20.171], [6.084, 9.739, 18.273], [8.253, 0.921, 24.692], [1.006, 1.816, 16.542], [10.289, 9.256, 22.972], [8.377, 4.048, 24.906], [6.426, 3.665, 21.195], [4.048, 10.082, 22.122], [3.98, 2.432, 21.656], [2.534, 7.664, 23.989], [1.529, 9.595, 23.737], [4.776, 0.806, 17.935], [5.234, 4.336, 19.534], [2.657, 8.53, 10.661], [1.527, 3.492, 21.226], [6.684, 3.158, 18.706], [3.108, 9.226, 15.406], [7.48, 2.624, 17.228], [6.357, 1.4, 16.561], [4.104, 6.845, 11.795], [3.299, 4.264, 12.437], [4.779, 8.221, 18.233], [1.186, 5.776, 13.648], [0.367, 9.268, 13.485], [5.413, 5.195, 15.592], [0.956, 8.001, 18.661], [2.679, 3.416, 16.953], [4.881, 8.807, 15.406], [4.143, 0.466, 19.866], [9.263, 5.189, 16.952], [3.118, 5.097, 15.323], [2.558, 9.174, 20.284], [5.967, 1.615, 14.796], [0.657, 4.588, 15.864], [8.52, 8.748, 10.478], [6.89, 3.099, 12.49], [5.94, 6.149, 19.624], [9.859, 1.626, 14.671], [3.977, 2.652, 18.726], [6.436, 8.071, 11.837], [5.11, 3.197, 15.086], [5.282, 2.42, 12.407], [3.394, 1.262, 16.508], [1.442, 5.356, 18.242], [8.982, 2.495, 16.239], [6.677, 4.769, 13.163]]}, "structure_after_r2SCAN": {"cell_angstrom": [10.5, 10.5, 31.0], "elements": "Si O O Si Si Si Si O O Si Si O Si O O O O O O Si O O Si O O O O Si O Si O Si O O O O O O Si O O O Si O Si O Si Si O Si O Si Si O O Si O O O O O O O Si O Si O O O O O O O O O O Hf O O O O O O Hf Hf O Hf Hf Hf Hf O Hf O O Hf Hf Hf O O O O O O Hf Hf O O O O O O O Hf O O Hf O O O O O Hf O Hf O O O O O O O Hf O Hf O Hf Hf O O O Hf O Hf Hf Ce O O O Al O O O Al O Al Ce O Ce Al O Ce O Ce Al O O Al O Ce O O O O O O O O", "tags": "111001111100101010001101100110101000101010111000011100101001101101110101111211211211111112111211211121221121112122111221211122121221121121112211111111111111111111111111111111111", "positions_angstrom": [[1.771, 5.648, 15.304], [4.741, 4.779, 10.28], [10.04, 8.07, 14.304], [3.596, 3.694, 6.529], [5.059, 10.08, 8.349], [0.378, 4.599, 13.086], [2.121, 6.748, 17.973], [7.523, 1.972, 13.782], [1.172, 10.476, 14.603], [8.709, 7.928, 15.192], [6.963, 6.134, 8.117], [6.933, 4.547, 8.407], [9.93, 9.502, 10.768], [4.485, 0.013, 5.139], [7.445, 4.318, 16.579], [4.47, 0.942, 7.653], [8.991, 7.255, 16.65], [0.477, 1.61, 7.796], [4.698, 9.013, 7.201], [1.615, 8.083, 6.988], [8.024, 9.338, 15.592], [10.373, 5.888, 9.233], [4.222, 6.594, 6.482], [9.372, 4.906, 13.621], [7.716, 3.381, 10.892], [10.227, 4.294, 7.138], [6.672, 10.283, 8.516], [5.13, 7.977, 12.576], [2.975, 1.632, 13.011], [5.058, 1.201, 6.136], [7.767, 6.844, 14.358], [3.952, 9.093, 5.738], [10.077, 0.145, 9.638], [4.401, 7.62, 5.201], [2.312, 8.982, 5.779], [0.42, 6.954, 6.916], [0.396, 4.607, 11.467], [8.428, 6.353, 7.414], [4.436, 3.326, 9.547], [5.656, 6.439, 7.224], [0.691, 8.487, 10.477], [4.059, 3.789, 8.077], [3.777, 2.7, 12.138], [3.392, 2.557, 10.524], [7.203, 3.213, 9.376], [4.502, 2.638, 5.685], [7.608, 0.792, 7.617], [0.862, 3.185, 7.613], [8.03, 2.126, 8.488], [7.623, 7.497, 10.832], [4.726, 4.586, 17.544], [0.967, 5.003, 10.035], [9.959, 5.845, 7.655], [2.048, 3.235, 6.513], [0.662, 3.08, 13.527], [10.395, 0.1, 8.05], [6.892, 6.968, 9.496], [1.39, 3.783, 9.04], [3.802, 5.15, 5.881], [4.176, 9.636, 9.614], [1.993, 8.989, 12.695], [8.996, 0.065, 7.188], [9.998, 10.06, 12.272], [3.664, 5.397, 11.291], [0.916, 9.347, 7.789], [8.063, 5.751, 13.185], [5.767, 2.464, 9.476], [4.343, 9.357, 12.27], [6.688, 1.162, 6.301], [2.335, 5.884, 10.416], [2.917, 7.122, 7.397], [8.384, 6.379, 11.717], [3.836, 9.483, 17.745], [1.602, 2.774, 18.908], [10.105, 1.404, 20.539], [7.08, 0.056, 25.909], [8.207, 2.538, 20.269], [9.615, 3.308, 18.564], [9.01, 5.833, 24.268], [9.431, 7.37, 22.091], [1.89, 0.278, 18.893], [10.274, 3.792, 23.527], [7.062, 1.043, 20.922], [8.344, 9.614, 17.655], [0.507, 4.337, 19.848], [3.588, 7.056, 18.511], [3.264, 10.325, 13.743], [5.392, 6.665, 21.358], [0.425, 2.182, 22.4], [5.608, 5.633, 24.778], [0.799, 5.968, 20.999], [5.962, 2.145, 22.843], [8.744, 8.681, 19.31], [3.92, 9.224, 24.736], [6.034, 9.87, 21.16], [10.681, 5.694, 22.936], [7.946, 7.411, 23.562], [5.053, 8.312, 20.06], [0.783, 8.862, 21.148], [5.525, 7.573, 16.624], [6.992, 4.634, 25.752], [5.216, 10.435, 14.637], [0.712, 7.334, 24.032], [5.84, 9.675, 24.718], [2.032, 10.255, 16.785], [6.807, 8.186, 21.945], [7.754, 2.499, 23.819], [6.418, 5.967, 22.979], [9.648, 5.826, 19.027], [3.605, 7.461, 22.183], [2.332, 2.296, 23.653], [2.0, 0.623, 21.658], [3.084, 0.368, 23.481], [6.406, 7.703, 24.888], [4.238, 4.915, 21.111], [10.108, 7.517, 20.085], [9.608, 3.753, 21.218], [6.725, 0.088, 23.101], [4.966, 3.92, 23.755], [10.405, 10.114, 17.27], [3.853, 6.364, 25.28], [3.266, 3.895, 22.733], [1.749, 6.926, 16.346], [10.565, 1.344, 18.474], [8.888, 9.09, 24.18], [10.232, 0.624, 23.624], [8.473, 1.051, 18.329], [9.245, 2.22, 25.858], [5.124, 7.571, 14.096], [2.181, 5.459, 23.246], [4.8, 1.11, 24.305], [2.89, 1.75, 20.222], [6.338, 9.607, 18.212], [8.522, 0.749, 24.739], [1.113, 1.728, 16.589], [10.555, 9.083, 23.051], [8.646, 3.876, 24.953], [6.678, 3.504, 21.252], [4.313, 9.924, 22.148], [4.257, 2.278, 21.687], [2.803, 7.492, 24.036], [1.799, 9.423, 23.784], [4.986, 0.677, 17.94], [5.459, 4.158, 19.618], [2.721, 8.526, 10.708], [1.786, 3.326, 21.279], [6.927, 3.025, 18.763], [3.172, 9.128, 15.367], [7.67, 2.507, 17.263], [6.475, 1.385, 16.581], [4.177, 6.864, 11.772], [3.349, 4.296, 12.423], [5.021, 8.136, 18.229], [1.328, 5.785, 13.726], [0.458, 9.25, 13.503], [5.55, 5.115, 15.641], [1.214, 7.846, 18.775], [2.851, 3.311, 17.029], [4.94, 8.723, 15.439], [4.421, 0.301, 19.884], [9.375, 5.116, 17.043], [3.239, 4.997, 15.4], [2.85, 8.991, 20.406], [6.099, 1.562, 14.83], [0.75, 4.527, 15.914], [8.597, 8.685, 10.41], [6.951, 3.084, 12.495], [6.21, 5.948, 19.678], [10.09, 1.701, 14.694], [4.204, 2.507, 18.762], [6.517, 8.091, 11.829], [5.204, 3.126, 15.064], [5.337, 2.478, 12.311], [3.532, 1.182, 16.546], [1.741, 5.206, 18.31], [9.082, 2.494, 16.166], [6.803, 4.75, 13.198]]}, "run_times": ["melt and quench of 2 cells with the learned potential PET-MAD, 64 runs (177 atoms): 2,208 to 4,843 s each on 4 vCPUs (AMD EPYC, Intel Xeon).", "r²SCAN relaxation, 127 runs (177 atoms): 506 to 12,526 s each on 16 vCPUs (AMD EPYC, Intel Xeon).", "HSE06 single point, 4 runs (177 atoms): 598 to 713 s each on 16 vCPUs (AMD EPYC).", "r²SCAN relaxation, with no result as it passed its time limit: 21,604 s on 16 vCPUs (AMD EPYC)."]}